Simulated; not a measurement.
{"formula": "Ba(IO3)2·H2O", "space_group": "C2/c", "property": "relaxed structure and ground state", "method": {"name": "r²SCAN0", "program": "dft", "in_general": "The crystal is relaxed with density functional theory in a plane-wave PAW code, using r²SCAN0, a hybrid of r²SCAN with a quarter of exact exchange, with spin. DFT starts from a learned potential's guess (PET-MAD or PET-OMat) where that lies near the starting structure, and from the starting structure too where the guess goes far. A few collinear magnetic orders are tried wherever a moment survives, and the relaxation keeps the starting symmetry unless such an order lowers it. All this is at 0 K, for perfectly ordered crystals, without zero-point energy, spin–orbit coupling, a Hubbard U or long-range dispersion forces. Here r²SCAN relaxes each crystal first and searches its magnetic orders. r²SCAN0 then relaxes it again on a coarser k-mesh, and its energy is corrected to the usual mesh by the change that r²SCAN shows between the two. In HSE06, where we tested it, that leaves an error of about 2 meV per atom in an insulator, and up to 20 in a metal. Where both functionals give a crystal no moments and a gap of over 0.15 eV, and r²SCAN shows that the coarser mesh displaces its structure, that is corrected in the same way."}, "values": {"volume_Å3_per_atom": 14.8, "density_g_per_cm3": 4.72, "formation_energy_eV_per_atom": -1.065, "band_gap_eV": 6.4, "least_direct_gap_eV": 6.48, "magnetic_order": "none"}, "structure": {"cell": {"a": 13.15, "b": 8.018, "c": 8.958, "beta": 131.24}, "sites": [["Ba", "4e", 0, 0.1408, 0.25], ["H", "8f", 0.0322, 0.2623, 0.8622], ["I", "8f", 0.1857, 0.4641, 0.6967], ["O", "4e", 0, 0.8062, 0.25], ["O", "8f", 0.087, 0.3473, 0.0924], ["O", "8f", 0.1484, 0.0486, 0.6345], ["O", "8f", 0.1841, 0.4071, 0.5022]], "relaxed_in": "r²SCAN0", "starting_structure": "a measured one from the Crystallography Open Database", "before_relaxation": {"space_group": "C2/c", "cell": {"a": 13.169, "b": 7.987, "c": 9.048, "beta": 131.23}, "sites": [["Ba", "4e", 0, 0.1412, 0.25], ["H", "8f", 0.0321, 0.26, 0.8604], ["I", "8f", 0.1882, 0.4663, 0.6974], ["O", "4e", 0, 0.8015, 0.25], ["O", "8f", 0.0892, 0.343, 0.0969], ["O", "8f", 0.145, 0.0503, 0.6326], ["O", "8f", 0.1864, 0.4098, 0.5028]]}}, "measured": ["Measured at an unlisted temperature: a = 13.169 Å, b = 7.987 Å, c = 9.048 Å and β = 131.23° (Kellersohn et al., Acta Crystallographica B, 1992; COD 2100756). The relaxed volume is 0.8% smaller. In the measured cell, the relaxed fractional coordinates put every atom within 0.05 Å of its measured place."], "notes_on_the_results": {"notes": ["Relaxed Ba(IO₃)₂·H₂O: space group C2/c, 24 atoms in the primitive cell, 14.80 Å³ per atom, 4.72 g/cm³", "Neighbours: Ba has 11 O at 2.68 to 3.19 Å. H has 1 O at 0.96 Å, and faces 1 O at 1.81 Å (O–H···O 167°). I has 3 O (1 at 1.78, 1 at 1.79 and 1 at 1.80 Å) [IO₃ trigonal pyramid]. O1 has 2 H at 0.96 Å (111° apart) and 1 Ba at 2.68 Å. O2 has 1 I at 1.80 Å and 1 Ba at 2.86 Å. O3 has 1 I at 1.78 Å and 2 Ba at 2.71 and 3.14 Å. O4 has 1 I at 1.79 Å and 2 Ba at 2.88 and 3.19 Å.", "Formation energy: −1.065 eV per atom, from bcc Ba (space group Im-3m), H₂ molecules, solid I₂ (space group Cmce) and O₂ molecules.", "Magnetism: no moments.", "r²SCAN had relaxed the crystal to 14.99 Å³ per atom.", "Band gap (r²SCAN0): 6.40 eV, indirect, from Γ to the zone-boundary point k = (0.5, 0.5, 0). The least direct gap is 6.48 eV, at the zone-boundary point k = (0.5, 0.5, 0). On this structure r²SCAN's gap is 4.44 eV, from a point near k = (0, 0.42, 0) to the zone-boundary point k = (0.5, 0.5, 0), and its least direct gap is 4.48 eV. Here k is in the reciprocal axes of the conventional cell."]}, "run_times": {"this_calculation": ["r²SCAN single point, 2 runs (24 atoms): 5 s (2×2×2 k-mesh) and 21 s (3×3×3 k-mesh, spin-polarised) on 4 vCPUs (AMD EPYC).", "r²SCAN single point, 2 runs (24 atoms, 108 k-points): 9 to 12 s each on 16 vCPUs.", "r²SCAN relaxation (24 atoms, 3×3×3 k-mesh, 8 steps): 13 s on 16 vCPUs (AMD EPYC).", "r²SCAN0 relaxation (24 atoms, 2×2×2 k-mesh, 7 steps): 25 s on 16 vCPUs (AMD EPYC).", "r²SCAN single point with band energies (24 atoms, 3×3×3 k-mesh, bands at 70 k-points): 6 s on 16 vCPUs (AMD EPYC).", "r²SCAN single point with band energies (24 atoms, 3×3×3 k-mesh, bands at 16 k-points): 9 s on 4 vCPUs (AMD EPYC).", "r²SCAN0 single point with band energies (24 atoms, 16 k-points, bands at 2 k-points): 19 s on 16 vCPUs (AMD EPYC).", "Together these used 25 vCPU-minutes."]}}